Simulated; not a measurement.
{"formula": "C12H16AuNS", "space_group": "P-1", "property": "relaxed structure and formation energy", "method": {"name": "r²SCAN+rVV10", "program": "dft", "known_error": "On molecular and organic crystals with hydrogen in our tests, none with a Hubbard U, it put 14 formation energies 0.1 eV per atom below their measured enthalpies, and made volumes 5% too small, on average. Its competing phases and elements may have used any of our builds. Put on one zero, their energies agreed within 0.13 meV per atom in nine of ten, but about one magnetic run in fifty ended in another state."}, "notes": ["The values with spin–orbit coupling rest on a further run, with no atom moved. All the others leave it out.", "The hull is built from a list of measured and predicted phases of these elements, in the same method. Most of those were relaxed by a learned potential and then loosely by DFT, which in a few left the potential's cell as it was.", "In our tests the cohesive energies of 22 transition metals missed by 0.4 eV per atom on average, and a compound carries its elements' errors in proportion.", "The formation energy leaves out zero-point energy, which matters with so much hydrogen.", "The cohesive energy is relative to free atoms, and not to free molecules.", "An organic compound can lie far above the hull and still keep, since its bonds change only over high barriers.", "The groups are judged by their atoms' distances, and leave out bonds to metals.", "A label such as H1 counts that element's sites, in the structure's order.", "Our list of phases has no other structure of this formula, so none was compared.", "In a crystal of molecules, the gap in r²SCAN+rVV10 was typically 35 to 45% narrower than by G₀W₀ in our tests."], "structure": {"cell": {"a": 5.335, "b": 7.363, "c": 16.533, "alpha": 88.42, "beta": 80.31, "gamma": 68.59}, "sites": [["N", "2i", 0.2365, 0.1731, 0.0618], ["H", "2i", 0.038, 0.1637, 0.7817], ["H", "2i", 0.0035, 0.2569, 0.3679], ["H", "2i", 0.0373, 0.1898, 0.2177], ["H", "2i", 0.1053, 0.8414, 0.4662], ["H", "2i", 0.1231, 0.4493, 0.3464], ["H", "2i", 0.1452, 0.3889, 0.1963], ["H", "2i", 0.2068, 0.058, 0.6363], ["H", "2i", 0.1972, 0.3354, 0.4844], ["H", "2i", 0.2391, 0.4737, 0.7248], ["H", "2i", 0.3806, 0.0932, 0.4464], ["H", "2i", 0.4378, 0.0247, 0.2868], ["H", "2i", 0.4766, -0.0303, 0.1303], ["H", "2i", 0.408, 0.3698, 0.5798], ["H", "2i", 0.4351, 0.8203, 0.8923], ["H", "2i", 0.5181, 0.2771, 0.4203], ["H", "2i", 0.4481, 0.7793, 0.7355], ["Au", "2i", 0.1913, 0.692, 0.0549], ["C", "2i", 0.0062, 0.8517, 0.3446], ["C", "2i", 0.0794, 0.224, 0.0175], ["C", "2i", 0.1009, 0.7923, 0.2624], ["C", "2i", 0.1806, 0.7951, 0.4021], ["C", "2i", 0.1889, 0.2923, 0.3562], ["C", "2i", 0.2168, 0.2316, 0.2055], ["C", "2i", 0.3296, 0.2466, 0.431], ["C", "2i", 0.369, 0.1824, 0.2778], ["C", "2i", 0.375, 0.6743, 0.2362], ["C", "2i", 0.395, 0.1289, 0.1257], ["C", "2i", 0.4526, 0.6768, 0.3765], ["C", "2i", 0.4514, 0.3828, 0.7053], ["S", "2i", 0.4743, 0.4079, 0.8661]], "relaxed_in": "r²SCAN+rVV10", "before_relaxation": {"source": "a measured one from the Crystallography Open Database", "space_group": "P-1", "cell": {"a": 5.529, "b": 7.607, "c": 16.697, "alpha": 89.05, "beta": 80.53, "gamma": 69.07}, "sites": [["N", "2i", 0.2123, 0.1865, 0.0632], ["H", "2i", 0.0121, 0.1702, 0.7807], ["H", "2i", 0.0321, 0.2695, 0.368], ["H", "2i", 0.05, 0.2066, 0.2193], ["H", "2i", 0.1036, 0.8436, 0.451], ["H", "2i", 0.131, 0.4392, 0.3485], ["H", "2i", 0.1383, 0.3815, 0.2], ["H", "2i", 0.1723, 0.0748, 0.6452], ["H", "2i", 0.2175, 0.3318, 0.4752], ["H", "2i", 0.2922, 0.4296, 0.7244], ["H", "2i", 0.3818, 0.1259, 0.4372], ["H", "2i", 0.4147, 0.0648, 0.2836], ["H", "2i", 0.4391, 0.0103, 0.1338], ["H", "2i", 0.4495, 0.3328, 0.5905], ["H", "2i", 0.4834, 0.8105, 0.8874], ["H", "2i", 0.4882, 0.2916, 0.416], ["H", "2i", 0.4915, 0.7633, 0.7369], ["Au", "2i", 0.1974, 0.6955, 0.0535], ["C", "2i", 0.0068, 0.853, 0.3385], ["C", "2i", 0.0644, 0.2309, 0.0194], ["C", "2i", 0.1017, 0.7963, 0.2577], ["C", "2i", 0.1705, 0.8052, 0.3961], ["C", "2i", 0.1893, 0.3032, 0.3558], ["C", "2i", 0.2029, 0.2451, 0.2065], ["C", "2i", 0.3319, 0.2592, 0.4274], ["C", "2i", 0.3535, 0.2009, 0.2764], ["C", "2i", 0.3667, 0.6896, 0.2332], ["C", "2i", 0.3684, 0.1466, 0.1272], ["C", "2i", 0.4359, 0.6995, 0.3713], ["C", "2i", 0.4712, 0.357, 0.7084], ["S", "2i", 0.4836, 0.3924, 0.8681]]}}, "values": {"formation_energy_eV_per_atom": -0.041, "energy_above_hull_meV_per_atom": 153, "cohesive_energy_eV_per_atom": 4.61, "band_gap_eV": 2.75, "gap_is_direct": false, "least_direct_gap_eV": 2.8, "density_g_per_cm3": 2.25, "volume_Å3_per_atom": 9.61, "magnetic_order": "none", "formation_energy_with_spin_orbit_eV_per_atom": -0.041, "band_gap_with_spin_orbit_eV": 2.69, "least_direct_gap_with_spin_orbit_eV": 2.73, "covalent_groups_of_non_metals_per_formula_unit": {"C6H11N": 1, "C6H5S": 1}, "dimensions_of_bonding": 0, "is_polar": false, "nearest_neighbours_Å": {"H–C": 1.08, "N–C": 1.16, "C–C": 1.39, "C–S": 1.77, "Au–C": 1.95}, "neighbours": {"N": "2 C at 1.16 and 1.42 Å (171° apart)", "H1, H2, H3, H4, H5, H6, H7, H8, H9, H10, H11, H12, H13, H14, H15 and H16": "1 C at 1.08 to 1.10 Å", "Au": "1 C at 1.95 Å and 1 S at 2.28 Å (C–Au–S 177°)", "C1, C3, C4, C11 and C12": "1 H at 1.08 to 1.09 Å and 2 C at 1.39 to 1.40 Å (C–C–C 119 to 121°)", "C2": "1 N at 1.16 Å and 1 Au at 1.95 Å (N–C–Au 179°)", "C5, C6 and C8": "2 H at 1.09 to 1.10 Å (107 to 108° apart) and 2 C at 1.52 to 1.53 Å (C–C–C 111 to 114°)", "C7": "3 H at 1.09 Å and 1 C at 1.52 Å", "C9": "2 C at 1.40 Å (119° apart) and 1 S at 1.77 Å", "C10": "2 H at 1.10 Å (109° apart), 1 N at 1.42 Å and 1 C at 1.52 Å (N–C–C 109°)", "S": "1 C at 1.77 Å and 1 Au at 2.28 Å (C–S–Au 108°)"}, "shortest_distances_of_other_pairs_Å": {"Au–Au": 3.69}, "lowest_mixture_of_other_formulas": [{"formula": "CH4", "space_group": "I-43m", "share_of_atoms": 0.484, "formation_energy_eV_per_atom": -0.258, "structure_is_from": "the Materials Project"}, {"formula": "C", "share_of_atoms": 0.29}, {"formula": "(NH4)2S", "space_group": "Fm-3m", "share_of_atoms": 0.177, "formation_energy_eV_per_atom": -0.377, "structure_is_from": "OQMD"}, {"formula": "AuS", "space_group": "C2/m", "share_of_atoms": 0.032, "formation_energy_eV_per_atom": -0.089, "structure_is_from": "our own calculations"}, {"formula": "Au", "share_of_atoms": 0.016}], "energy_above_that_mixture_meV_per_atom": 153}, "measured": ["Measured at 223 K: a = 5.529 Å, b = 7.607 Å, c = 16.697 Å, α = 89.05°, β = 80.53° and γ = 69.07° (Journal of the American Chemical Society, 2000; COD 4116097). The relaxed volume is 7.8% smaller. In the measured cell, the relaxed fractional coordinates put every atom but H within 0.20 Å of its measured place, and every H within 0.36 Å. A measured place of H is often rough, above all where it was found with X-rays, which hardly see H and put it too near the atom that it is bonded to."], "notes_on_the_results": {"notes": ["DFT reaches this structure both by itself and after a learned potential has taken the relaxation's first steps. No distortion of lower symmetry was looked for, except any that an order of spins or orbitals brings, so the crystal may be unstable against one.", "Its volume ends 8% smaller than in the measured structure from which it began. The calculation leaves out thermal and zero-point expansion.", "The strongest bonds, judged by their lengths, form separate AuC₁₂NH₁₆S groups, and the shortest contact between those is H–H at 2.14 Å. Between atoms other than H it is N–N at 3.42 Å.", "The formation energy is relative to N₂ molecules, H₂ molecules, fcc Au, graphite and orthorhombic S₈.", "No moments survive from a start with parallel spins.", "The band gap is indirect, from the zone-boundary point k = (0, 0, 0.5) to a point near k = (0.24, 0.47, 0.29). The least direct gap lies at the zone-boundary point k = (0, 0, 0.5). Here k is in the reciprocal axes of the conventional cell."]}, "run_times": {"relaxation_and_ground_state": ["The learned potential PET-MAD, first guess at the structure, which DFT may not use (62 atoms): 81 s on 4 vCPUs (AMD EPYC).", "r²SCAN+rVV10 single point, 3 runs (62 atoms): from 10 s (12 k-points) to 28 s (16 k-points, spin-polarised) on 16 vCPUs (Intel Xeon), summing to 65 s.", "r²SCAN+rVV10 relaxation, 4 runs (62 atoms): from 11 s (18 k-points, 2 steps) to 57 s (80 k-points, 2 steps) on 16 vCPUs (Intel Xeon), summing to 2.2 min.", "r²SCAN+rVV10 single point with band energies, 2 runs (62 atoms, 18 k-points): 15 s (bands at 22 k-points) and 36 s (bands at 67 k-points) on 16 vCPUs (Intel Xeon).", "r²SCAN+rVV10+SOC single point with band energies (62 atoms, 12 k-points, bands at 15 k-points): 30 s on 16 vCPUs (Intel Xeon).", "Together these used 80 vCPU-minutes."]}}